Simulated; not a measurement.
{"formula": "Li2ScPaS4", "space_group": "P2/m", "property": "band gap", "method": {"name": "HSE06, without phonons or spin–orbit coupling", "program": "dft", "known_error": "In our tests HSE06 left no gap in two magnets that are measured to have one of about 1 eV or more."}, "notes": ["The calculation keeps the crystal's symmetry, so it could miss a gap that needs orbitals or charges to order, or atoms to pair.", "The remaining notes are on the crystal's structure and ground state.", "Few compounds of Pa have been made, so a missing competing phase is likelier than usual.", "A partly filled 5f shell has several states in r²SCAN, and a calculation can end in one that is up to 0.1 eV per atom above the lowest, with another gap and another ranking of the magnetic orders.", "r²SCAN puts the filled 5f levels of protactinium too high and the empty ones too low, which can close a gap.", "r²SCAN can give a metal moments that are too large, or that the real one lacks, and can choose the wrong order."], "caution": "Some of these results are doubtful; see the notes after them.", "structure": {"cell": {"a": 6.611, "b": 3.747, "c": 6.601, "beta": 108.99}, "sites": [["Li", "1a", 0, 0, 0], ["Li", "1e", 0.5, 0.5, 0], ["Sc", "1f", 0, 0.5, 0.5], ["Pa", "1g", 0.5, 0, 0.5], ["S", "2m", 0.2386, 0, 0.7438], ["S", "2n", 0.233, 0.5, 0.2426]], "relaxed_in": "r²SCAN", "starting_structure": "a calculated one from the Alexandria database"}, "values": {"band_gap_eV": 0.0}, "ground_state": {"method": "r²SCAN", "program": "dft", "energy_above_hull_meV_per_atom": 53, "band_gap_eV": 0.0, "band_gap_with_spin_orbit_eV": 0.0, "magnetic_order": "antiferromagnetic"}, "notes_on_the_results": {"notes": ["HSE06's state is the lower of two that were found with the d or f orbitals filled differently, by 7 meV per atom.", "The remaining notes are on the crystal's structure and ground state.", "The ground state's moments on protactinium are the spins alone, without the orbital moments that spin–orbit coupling brings. The real moments on protactinium, and their order, may be quite different, or they may vanish."]}, "run_times": {"this_property": ["HSE06 single point with band energies (16 atoms, 48 k-points, bands at 4 k-points, spin-polarised): 12 min on 16 vCPUs (Intel Xeon).", "HSE06 single point with band energies (16 atoms, 48 k-points, bands at 4 k-points, spin-polarised): 6.1 min on 32 vCPUs (Intel Xeon).", "PBEsol+U single point, 4 runs (16 atoms, 8 k-points, spin-polarised): 6 to 25 s each on 4 vCPUs (Intel Xeon), summing to 51 s.", "PBEsol+U search for the lowest filling of the orbitals (16 atoms, 8 k-points, spin-polarised, light settings): 27 s on 4 vCPUs (Intel Xeon).", "Together these used 6.5 vCPU-hours."]}}